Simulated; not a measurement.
{"formula": "CaMoF6", "space_group": "R-3", "property": "lattice thermal conductivity", "of": {"temperature_K": 300}, "method": {"name": "the phonons' Boltzmann equation with three-phonon, four-phonon and isotope scattering but none by spins, and wave-like tunnelling between branches, on forces from r²SCAN+U", "program": "The DFT code, phono3py 4.13 and FourPhonon 1.3, with our own scripts for the force constants", "known_error": "Our test against measurement left out runs that failed such a check."}, "notes": ["The crystal is taken as perfectly ordered, and any mixing of its elements on one kind of site, as in a solid solution, would usually lower the conductivity, and greatly if their masses differ widely.", "The forces are those of the ferromagnetic state that was calculated, at 0 K. Heat that the spins carry is left out, and so is their scattering of phonons. That scattering would lower the lattice's part, above all where the spins are disordered. In our test at 300 K, MnF₂, MnO and MnTe, and NiO and Fe₂O₃ with a U, came out at 0.7 to 1.4 times their measured conductivities, but Cr₂O₃ at 3.4 times.", "Wavevectors q are in the reciprocal axes of the conventional cell.", "The remaining notes are on the crystal's structure and ground state.", "The gap in r²SCAN+U may be too narrow, but a U on Mo or W can also open a gap in a crystal that is really a metal.", "r²SCAN+U can choose the wrong magnetic order, or give one to a crystal that really has none."], "caution": "Some of these results are doubtful; see the notes after them.", "values": {"conductivity_W_per_m_K": null}, "structure": {"cell": {"a": 5.478, "c": 15.049}, "sites": [["Ca", "3a", 0, 0, 0], ["Mo", "3b", 0, 0, 0.5], ["F", "18f", 0.0274, 0.4022, 0.2448]], "relaxed_in": "r²SCAN+U (U = 2.7 eV on Mo)", "starting_structure": "a calculated one from the Materials Project"}, "ground_state": {"method": "r²SCAN+U", "program": "dft", "energy_above_hull_meV_per_atom": 0, "magnetic_order": "ferromagnetic", "kind_of_order_is_decided_in_this_method": false}, "notes_on_the_results": {"notes": ["Those differ slightly, which adds to the error of any difference between the runs, and can by itself fail a check.", "The conductivity isn't settled, since the fitted force constants miss the cubic forces by 38.1%, where the limit is 25%. That is a failure of the fit, which in a magnet or a metal can come of the electrons changing their state as the atoms move.", "Its phonons' widths are on average 9.6% of their frequencies, where we trust this perturbation theory only up to 8%. The solution itself came to 1.48 W/(m K), as a mean over directions. That and the figures below may be far off, and count as no values. In our tests, crystals that were too anharmonic mostly came out at 0.4 to 0.9 times their measured conductivities, but CuI at 4 times. The force constants were fitted to the forces in 170 randomly displaced supercells, with Born charges found by perturbation theory with PBEsol+U, on the crystal as relaxed in that, with a U of 4.38 eV on Mo.", "By direction, the solution came to 1.36 W/(m K) in the plane of a and b, and 1.73 along c.", "The heat capacity is 2.19 MJ/(m³ K). In displacements as large as classical thermal motion's, the cubic forces are 24% of the harmonic ones. The strongest bonds set that figure, which says little of a loosely held atom. Over all the modes, most of which carry little heat, the phonons' widths are on average 9.6% of their frequencies. Four-phonon collisions make 24% of the scattering of those that carry the heat.", "Half of the heat is carried by phonons below 54 cm⁻¹, and nine tenths below 285, in a spectrum that reaches 661 and whose widest gap runs from 452 to 508. Half is carried by free paths of over 2.5 nm, in modes that hold 5.3% of the heat capacity. Half is carried by phonons that are faster than 2.4 km/s, and half by those that live longer than 1.2 ps. These medians follow whichever modes still carry the heat, so more scattering can raise them.", "By frequency, in steps of 50 cm⁻¹ from zero, the shares of the heat are 45, 21, 5, 5, 9, 7, 2 and 2%, with 4% above 400. By branch, counted from the lowest at each wavevector, the first 6 carry 26, 24, 13, 1, 1 and 4%, and the other 18 together 30%.", "These are the 8 modes with the largest shares of the heat on this mesh of 1,089 wavevectors, each with its number of equivalent wavevectors, its frequency, speed and lifetime, and their joint share: branch 2 at q = (1/11, 0, 0), ×6, 14 cm⁻¹, 2.8 km/s, 9.8 ps, 2.3%; branch 3 at q = (1/11, 0, 0), ×6, 21 cm⁻¹, 3.3 km/s, 5.6 ps, 1.9%; branch 2 at q = (0, 1/11, 1/3), ×6, 17 cm⁻¹, 2.4 km/s, 7.8 ps, 1.4%; branch 3 at q = (1/11, 0, 1/3), ×6, 29 cm⁻¹, 3.5 km/s, 3.1 ps, 1.2%; branch 3 at q = (0, 0, 1/3), ×2, 21 cm⁻¹, 3.0 km/s, 7.6 ps, 1.0%; branch 2 at q = (2/11, −1/11, 1/3), ×6, 28 cm⁻¹, 3.2 km/s, 3.6 ps, 0.9%; branch 2 at q = (1/11, 0, 1/3), ×6, 28 cm⁻¹, 3.2 km/s, 2.6 ps, 0.8%; branch 1 at q = (1/11, 0, 0), ×6, 9 cm⁻¹, 1.7 km/s, 8.8 ps, 0.8%. The modes nearest Γ also stand for the longer waves that the mesh misses, so their shares, and those of the lowest frequencies, depend on the mesh. The four-phonon rates are sampled at random, so the lifetime and share of a mode that is scattered mostly that way can be far off.", "It would be 25% higher without four-phonon scattering, the same with one isotope of each element, and 2% lower by relaxation times, which treat every collision as resisting the flow. Tunnelling between modes gives 35% of it, or 0.52 W/(m K), which is left out of the shares of the heat above. Our own correction for the longest sound waves, which phono3py's mesh samples poorly, gives 3% of the conductivity. In grains of 100 nm, whose walls scatter every phonon, it is 1.44 W/(m K), or 97% as much. That includes 0.52 W/(m K) of tunnelling, which was calculated again with the walls' scattering added to the modes' widths. Of the heat in those grains, tunnelling aside, half is carried below 56 cm⁻¹ and nine tenths below 288, and the lowest three branches carry 62%. With tunnelling, the conductivity within such a grain is 1.32 W/(m K) along a, 1.32 along b and 1.68 along c. Tunnelling isn't calculated again for the mean values without four-phonon scattering and with one isotope of each element, but is held at 0.52 W/(m K).", "By the fitted force constants, the lowest optical mode at Γ is 85 cm⁻¹, with 100% of its kinetic energy on F; and the lowest mode of the waves that double the cell, at q = (0, 1/2, 1), is 35 cm⁻¹, moving the atoms mostly perpendicular to c, with 43% of its kinetic energy on Mo, 42% on F and 15% on Ca. Under 40 cm⁻¹ the fit can be off by tens of cm⁻¹, and can hide a weak instability. A mode can be low because its atoms are heavy, so these shares needn't show which atom is held most loosely.", "At 300 K its phonons are strongly damped. Heat then also shifts their frequencies, which is left out, and can change the value by a third or more.", "A separate calculation of its harmonic spectrum, by frozen waves, found no imaginary mode at its own wavevectors.", "The remaining notes are on the crystal's structure and ground state.", "The magnetic order is undecided, since the lowest states are too close to rank with confidence.", "The gap depends on the order: in r²SCAN+U and on the same k-points, another state, with opposed spins and no net moment, has a gap that is 0.09 eV wider."]}, "run_times": {"this_property": ["Drawing of randomly displaced supercells: 1 s on 4 vCPUs (AMD EPYC).", "r²SCAN+U single point, 145 runs (spin-polarised): from 15 s (24 atoms, 18 k-points) to 2.0 min (32 atoms, 12 k-points) on 16 vCPUs, summing to 98 min.", "r²SCAN+U single point, 28 runs (24 atoms, 12 k-points, spin-polarised): 21 s to 2.4 min each on 4 vCPUs (AMD EPYC), summing to 27 min.", "r²SCAN+U single point (32 atoms, 12 k-points, spin-polarised): 5.5 min on 16 vCPUs (AMD EPYC).", "PBEsol+U single point, 5 runs (8 atoms, spin-polarised): from 5 s (81 k-points) to 14 s (320 k-points) on 4 vCPUs (AMD EPYC), summing to 36 s.", "PBEsol+U search for the lowest filling of the orbitals, 2 runs (8 atoms, spin-polarised, light settings): 3 s (16 k-points) and 7 s (25 k-points) on 4 vCPUs (AMD EPYC).", "PBEsol+U relaxation (8 atoms, 81 k-points, spin-polarised, 10 steps): 17 s on 4 vCPUs (AMD EPYC).", "PBEsol+U single point with band energies, 2 runs (8 atoms, 320 k-points, spin-polarised): 15 s (bands at 80 k-points) and 17 s (bands at 41 k-points) on 4 vCPUs (AMD EPYC).", "PBEsol+U DFPT permittivity and Born charges with their ground state (8 atoms, 5×5×5 k-mesh, further k-points of its own for the field's response, spin-polarised): 34 s on 16 vCPUs (AMD EPYC).", "phono3py and FourPhonon, phonon Boltzmann transport with three-phonon scattering and randomly sampled four-phonon processes, after a fit of force constants to given forces (8 atoms, 1,089 three-phonon q-points): 4.6 min on 16 vCPUs (AMD EPYC).", "Together these used 31 vCPU-hours."]}}